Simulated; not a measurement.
{"formula": "CaCuScTeS2", "space_group": "Cmcm", "property": "spin–orbit splittings at the band edges", "method": {"name": "r²SCAN with spin–orbit coupling", "program": "dft", "known_error": "In our tests on 11 semiconductors with no atom heavier than tellurium, r²SCAN's split-off energies were typically 5% under the measured ones (in Carrier and Wei, arXiv:cond-mat/0403409), while its gaps are usually too narrow, and its spin splittings have had only one test against measurement (Sakano et al., arXiv:1205.3005)."}, "notes": ["The bands, and so the gap, were made self-consistent with spin–orbit coupling, with no atom moved.", "The crystal has an inversion, which with time reversal keeps every level twofold, so no band's spins are split.", "Coordinates of k are in the reciprocal axes of the conventional cell.", "The remaining notes are on the crystal's structure and ground state.", "r²SCAN puts Cu's and Ag's filled d levels too high, so such a compound's gap is typically 0.6 to 1.1 eV too narrow, and can close."], "structure": {"cell": {"a": 3.835, "b": 13.493, "c": 10.493}, "sites": [["Ca", "4c", 0, 0.2046, 0.25], ["Cu", "4c", 0, 0.5184, 0.25], ["Sc", "4a", 0, 0, 0], ["Te", "4c", 0, 0.892, 0.25], ["S", "8f", 0, 0.3813, 0.5752]], "relaxed_in": "r²SCAN", "starting_structure": "a calculated one from the Open Quantum Materials Database"}, "values": {"r²SCAN_gap_without_the_coupling_eV": 0.34, "r²SCAN_gap_with_the_coupling_eV": 0.3, "valence_top_at": "zone-boundary point k = (0, 1, 0)", "conduction_bottom_at": "zone-boundary point k = (0, 1, 0)", "valence_spin_splitting_meV": 0, "valence_spin_splitting_coefficient_α_eV_Å": 0, "conduction_spin_splitting_meV": 0, "conduction_spin_splitting_coefficient_α_eV_Å": 0}, "ground_state": {"method": "r²SCAN", "program": "dft", "energy_above_hull_meV_per_atom": 92, "magnetic_order": "none"}, "notes_on_the_results": {"notes": ["Without the coupling, neither edge is a threefold level that lies clear of the other bands, so no split-off energy is given."]}, "run_times": {"this_property": ["r²SCAN+SOC single point with band energies (12 atoms, 81 k-points, with a search for the band edges over many further k-points): 16 s on 16 vCPUs (AMD EPYC)."]}}